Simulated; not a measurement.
{"formula": "Co2MnGa", "space_group": "Fm-3m", "property": "dilute substitutional solute", "of": {"solute": "Si"}, "method": {"name": "r²SCAN supercell, relaxed in a fixed cell and corrected for its strain", "program": "dft", "known_error": "In pure non-magnetic metals, plain r²SCAN missed 22 measured heats of solution by 0.13 eV on average and up to 0.5, 32 changes of volume by 0.6 Å³ and up to 3.8, with transition metals' the worst, and 18 bindings with a vacancy by 0.07 eV and up to 0.2, and all three heats at saturation were 0.3 to 0.7 eV too high; no compound was checked; no magnet was checked in this functional."}, "notes": ["One atom of Si took the place of one of Ga or Mn or Co in a ferromagnetic supercell of 64 atoms that repeats every 9.8 Å, and the atoms were relaxed in the fixed cell. Each of three unlike sites was calculated.", "The remaining notes are on the crystal's structure and ground state.", "r²SCAN puts the magnetic metals Cr, Fe and Co too low in energy beside many of their compounds, so one that has been made can seem unstable, most of all where that element is among its competing phases.", "r²SCAN can give a metal moments that are too large, or that the real one lacks, and can choose the wrong order."], "structure": {"cell": {"a": 5.677}, "sites": [["Co", "8c", 0.25, 0.25, 0.25], ["Mn", "4a", 0, 0, 0], ["Ga", "4b", 0.5, 0.5, 0.5]], "relaxed_in": "r²SCAN", "starting_structure": "a calculated one from the Materials Project"}, "values": {"replaces": "Ga", "heat_of_solution_from_its_element_eV": -1.61, "chemical_potential_of_the_replaced_atom_for_that_heat_from_its_element_eV": -0.43, "heat_of_solution_at_saturation_eV": -0.06, "change_of_volume_Å3_per_solute_atom": -3.0}, "ground_state": {"method": "r²SCAN", "program": "dft", "energy_above_hull_meV_per_atom": 1, "magnetic_order": "ferromagnetic"}, "notes_on_the_results": {"notes": ["Its heat of solution on Ga is −1.61 eV, counted from Si (space group Fd-3m), so dissolving it gives off heat. That is for the growth of the host that favours the solute most, with a chemical potential, counted from the element at 0 K, of −0.43 eV for Ga, in equilibrium with solid Mn₂CoGa from our own calculations and solid Mn₂Co from our own calculations. The heat would be −1.01 eV on Mn and −0.19 eV on Co, in the growth that favours each. So those differences needn't be site preferences. The Si prefers the site of Ga to that of Mn by 0.65 eV where the host is grown poorest in Ga, and the site of Ga to that of Mn by 0.47 eV where it is poorest in Mn or Co. At saturation the heat on Ga is −0.06 eV, with chemical potentials, counted from the elements at 0 K, of −1.42 eV for Si and −0.29 eV for Ga, in equilibrium with solid Mn₄Co₁₁Ga₅ (structure by analogy), solid Mn₂CoGa from our own calculations and solid Mn₂Co₄GaSi (structure by analogy). That heat depends on how stable solid Mn₄Co₁₁Ga₅, solid Mn₂CoGa and solid Mn₂Co₄GaSi really are, for which only a predicted structure was used. With little or no cost even then, it may dissolve far beyond the dilute limit, or form a compound that isn't listed.", "With the Si on Ga, relaxing moves the nearest atoms: 8 Co by 0.06 Å inwards; 6 Mn by 0.01 Å outwards. The Si stays on the site, and as nearest neighbours has 8 Co at 2.40 Å and 6 Mn at 2.85 Å. By the cell's stress and the host's bulk modulus, each atom of Si would shrink the crystal by 3.0 Å³, or 26% of a mean atom's volume. The Si has next to no moment. It leaves the crystal's net moment as it is.", "On Mn the Si would change the volume by +0.4 Å³, has next to no moment, and has 8 Co at 2.37 Å and 6 Ga at 2.91 Å. On Co it would change the volume by +7.3 Å³, has a moment of 0.11 μB against the host's, and has 4 Mn at 2.49 Å, 4 Ga at 2.60 Å and 6 Co at 2.79 Å.", "No site between the atoms was calculated. Each cell was relaxed again after the Si had been pushed 0.3 Å off its place, so that no symmetry could hold it. That gained no more than 0.02 eV. A lower form may still have been missed. Zero-point motion and the entropy of vibrations are left out."]}, "run_times": {"this_property": ["Choice of a supercell: 3 s on 16 vCPUs (AMD EPYC).", "r²SCAN single point (4 atoms, 3,456 k-points, spin-polarised): 11 s on 4 vCPUs (AMD EPYC).", "r²SCAN single point, 2 runs (4 atoms, 3,456 k-points, spin-polarised): 10 to 11 s each on 4 vCPUs (AMD EPYC).", "r²SCAN single point, 3 runs (64 atoms, 6×6×6 k-mesh, spin-polarised): 79 s to 2.2 min each on 16 vCPUs (AMD EPYC), summing to 5.0 min.", "r²SCAN relaxation in a fixed cell, 9 runs (64 atoms, 3×3×3 k-mesh, spin-polarised): from 28 s (4 steps) to 4.7 min (5 steps) on 16 vCPUs (AMD EPYC), summing to 17 min.", "Together these used 5.9 vCPU-hours.", "Its runs, timed or not, include those on the perfect crystal, but not any shared ones behind its elements' energies and its competing phases."]}}